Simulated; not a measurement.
{"molecule": "OsOCl3", "what": "How trichlorooxoosmium ionises, takes up an electron and breaks into ions, in the gas", "formula": "Cl3OOs", "about": "Each species is calculated as one molecule in vacuum, in its lowest form found. Molecules are chosen to fill series, and some have never been made.", "series": ["The ions of MOCl3, in the gas", "The ions of OsOClₙ, in the gas", "Ions by the loss of O from MOCl3, in the gas", "Ions by the loss of O from OsOClₙ, in the gas", "Ions by the loss of Cl from MOCl3, in the gas", "Ions by the loss of Cl from OsOClₙ, in the gas"], "method": {"program": "PySCF 2.15.1, with density fitting. Our own code converges most of its orbitals, by direct minimisation, moves the atoms, and does some of its sums in a faster order.", "structures": "Relaxed in ωB97X-D3(BJ) and def2-TZVP (def2-SVP on C and H past 12 atoms), with core potentials beyond Kr, and with diffuse s and p functions for an anion. Differences of its forces gave the harmonic vibrations. Hirshfeld's charges and spins rest on spherical, spin-restricted Hartree–Fock atoms in their ground configurations, with fractional fillings.", "search": "A neutral's shapes, conformers and spins were searched with the learned potential OrbMol-v2, and then with DFT. Each ion was relaxed in its likely spins, first in def2-SVP, from the neutral's structure, from forms that the potential proposed and, with up to 8 atoms, from stretched and bent ones. It's the lowest form that any start reached, even if its bonds changed. Other isomers weren't searched for, and may lie lower.", "energies": "Differences of single points on those structures, with all electrons and scalar relativity (X2C), in x2c-TZVPPall with diffuse s, p and d functions (on H, x2c-TZVPall with a diffuse s). Each electronic state is the lowest found in ωB97X-D3(BJ), and the other methods start from it. Open shells are unrestricted, and so is a singlet where that was found to lower it. The main method is ωB97M-V, whose VV10 term is added after convergence, and B2GP-PLYP is a double hybrid. Each species has the spin that is lowest in ωB97M-V, unless all three other functionals put another lower. PBE0, and r²SCAN more so, tend to spread a hole or an extra electron too widely, which makes such ions too stable. An anion counts only if it holds its electron, in ωB97M-V and at its own structure, since the energy of one that doesn't depends on the basis.", "CCSD(T)": "On BHandHLYP's determinant of the same state, in x2c-QZVPPall with diffuse s to f functions (on H, x2c-TZVPPall with diffuse s and p). The empty orbitals are cut to the natural ones with fillings over about 10⁻⁴, and MP2 adds the rest. The valence is correlated, with the outer core of groups 1 to 12 and the filled d shell of groups 13 and 14. It isn't extrapolated to a complete basis.", "shared_terms": "Every method's value includes the same spin–orbit shift, from two-component X2C with Boettger's screening, in a split-valence basis, with 30% exact and 70% non-collinear Slater exchange, whose spin part is scaled where a transition metal's spin would otherwise change. In tests that scaling itself lowered a state by up to 0.14 eV (2% of an ionisation energy), and which states had it isn't recorded. The shift can also miss much of a degenerate level's lowering, which matters most in small radicals of heavy metals. Adiabatic values and thresholds are for 0 K, with the same unscaled zero-point energies. Vertical ones have none. An affinity is positive where the anion lies below the neutral."}, "checks_against_measurements": ["On 24 measured vertical ionisation energies of transition metals' compounds (d⁰ and d¹⁰ halides and oxides, metallocenes and two carbonyls), ωB97M-V is off by a mean of 0.22 eV (2.3%), which passes the limit of 5% that was set beforehand, as do its trends. It had no case like this one, so this counts as unchecked.", "On 23 measured adiabatic ionisation energies of transition metals' compounds (small oxides, carbonyls, Cp compounds and three monofluorides), ωB97M-V is off by a mean of 0.22 eV (2.9%), which passes the limit of 5% that was set beforehand, as do its trends. It had no case like this one, so this counts as unchecked.", "On 36 measured adiabatic electron affinities of transition metals' compounds (mostly oxides and carbonyls, with only two halides), ωB97M-V is off by a mean of 0.20 eV (9.8%), which passes the limit of 12% that was set beforehand, as do its trends. It had no case like this one, so this counts as unchecked.", "On 14 measured vertical detachment energies (two thirds of them of metal halides' closed-shell anions), ωB97M-V is off by a mean of 0.13 eV (2.7%), but that is too few to judge. It gave no value for 1 more. Its mean signed error is -2.0%, and its largest is 0.22 eV. Its differences between related molecules are 17% off, and 5 of the 5 that are clearly not zero have the right sign. The other methods' mean errors are PBE0-D3(BJ) 11.1% on 14, r²SCAN-D4 15.0% on 14, B2GP-PLYP-D3(BJ) 5.4% on 14, CCSD(T) 1.2% on 14.", "On 16 measured thresholds of dissociative ionisation (of halomethanes, three hydrides and three carbonyls), ωB97M-V is off by a mean of 0.25 eV (2.1%), which passes the limit of 3% that was set beforehand, as do its trends. It had no case like this one, so this counts as unchecked.", "Vertical affinities and the other thresholds have no check of their own."], "check_of_the_search": "120 of these molecules, of up to 25 atoms, were drawn at random and calculated again from other starts, with twice the search. Of 63 main-group ones, 59 kept their ionisation energies and adiabatic affinity within 0.05 eV (about 0.5% of an ionisation energy), and in 1 a value changed by over 0.2 eV or only one search found the ion. Of 57 with a transition metal, 54 kept their ionisation energies and adiabatic affinity within 0.05 eV (about 0.5% of an ionisation energy), and in none a value changed by over 0.2 eV or only one search found the ion.", "check_in_a_second_code": "Psi4 1.11 repeated ωB97M-V's single points for 56 small molecules drawn at random, from its own first guess and with no search for the electronic state. Of 99 adiabatic ionisation energies and affinities, 88 agree within 0.02 eV (about 0.2% of an ionisation energy, or 1% of an affinity), and 9 differ by over 0.1 eV. In 8 of those Psi4's total energies are the higher, as they would be if it stopped in a higher state. The median difference is 0.3 meV. ", "doubts": ["Some of these results are doubtful; see the notes after them."], "ionisation": {"vertical_ionisation_energy": {"eV": {"ωB97M-V": 9.67, "PBE0-D3(BJ)": 9.38, "r²SCAN-D4": 9.07, "B2GP-PLYP-D3(BJ)": 9.25, "CCSD(T)": 9.44}, "agreement": "They agree on its sign, and span 0.60 eV (6% of ωB97M-V's).", "of_which_eV": {"spin–orbit": 0.05}}, "adiabatic_ionisation_energy": {"eV": {"ωB97M-V": 9.43, "PBE0-D3(BJ)": 9.14, "r²SCAN-D4": 8.88, "B2GP-PLYP-D3(BJ)": 9.09, "CCSD(T)": 9.27}, "agreement": "They agree on its sign, and span 0.55 eV (6% of ωB97M-V's).", "of_which_eV": {"zero-point": 0.02, "spin–orbit": 0.09}}, "the_ion's_relaxation_from_the_neutral's_structure_in_ωB97M-V_eV": -0.29, "the_orbital_that_is_emptied_in_ωB97M-V": {"percent_on": {"Os 5d": 56, "Cl 3p": 39}, "rms_radius_Å": 1.8, "without_that_electron_it_is_a": "triplet"}}, "attachment": {"vertical_electron_affinity": {"eV": {"ωB97M-V": 3.1, "PBE0-D3(BJ)": 2.87, "r²SCAN-D4": 2.61, "B2GP-PLYP-D3(BJ)": 2.83, "CCSD(T)": 2.99}, "agreement": "They agree on its sign, and span 0.49 eV (16% of ωB97M-V's).", "of_which_eV": {"spin–orbit": 0.03}}, "adiabatic_electron_affinity": {"eV": {"ωB97M-V": 3.44, "PBE0-D3(BJ)": 3.16, "r²SCAN-D4": 2.9, "B2GP-PLYP-D3(BJ)": 3.17, "CCSD(T)": 3.34}, "agreement": "They agree on its sign, and span 0.54 eV (16% of ωB97M-V's).", "of_which_eV": {"zero-point": 0.01, "spin–orbit": 0.03}}, "anion's_vertical_detachment_energy": {"eV": {"ωB97M-V": 3.58, "PBE0-D3(BJ)": 3.31, "r²SCAN-D4": 3.0, "B2GP-PLYP-D3(BJ)": 3.25, "CCSD(T)": 3.42}, "agreement": "They agree on its sign, and span 0.58 eV (16% of ωB97M-V's).", "of_which_eV": {"spin–orbit": -0.13}}, "the_ion's_relaxation_from_the_neutral's_structure_in_ωB97M-V_eV": -0.33, "the_extra_electron's_orbital_in_the_relaxed_anion_in_ωB97M-V": {"percent_on": {"Os 5d": 67, "Cl 3p": 25, "O 2p": 6}, "rms_radius_Å": 1.6, "without_that_electron_it_is_a": "doublet"}}, "breaking": {"a_threshold_is": "The least energy that an electron has to bring, for two parts at rest in their lowest forms. An ion can appear later than that, since no barrier or rate of breaking is calculated, and attachment happens only at the molecule's resonances, which aren't calculated either. A negative threshold means that the step gives out energy. To break a bond into neutrals or an ion pair, an electron usually has to excite the molecule first, which can take several eV more than the energy given. Only the breaks that are listed were calculated, and another, such as one within a ligand or the loss of H2 or HX, may need less.", "breaks": [{"parts": [{"species": "OsCl3", "name": "osmium trichloride", "spins": {"OsCl3": "quartet", "OsCl3⁺": "triplet", "OsCl3⁻": "quintet"}, "in_ωB97M-V_eV": {"adiabatic ionisation energy": 8.92, "adiabatic electron affinity": 3.09}}, {"species": "O", "name": "oxygen atom", "spins": {"O": "triplet", "O⁺": "quartet", "O⁻": "doublet"}, "in_ωB97M-V_eV": {"adiabatic ionisation energy": 13.79, "adiabatic electron affinity": 1.47}}], "thresholds": [{"bond dissociation energy at 0 K": "OsOCl3 → OsCl3 + O", "eV": {"ωB97M-V": 4.92, "PBE0-D3(BJ)": 5.05, "r²SCAN-D4": 5.44, "B2GP-PLYP-D3(BJ)": 5.43, "CCSD(T)": 5.15}, "agreement": "They agree on its sign, and span 0.52 eV (11% of ωB97M-V's).", "of_which_eV": {"zero-point": -0.09, "spin–orbit": 0.01}}, {"dissociative ionisation": "e⁻ + OsOCl3 → OsCl3⁺ + O + 2 e⁻", "eV": {"ωB97M-V": 13.84, "PBE0-D3(BJ)": 13.79, "r²SCAN-D4": 14.0, "B2GP-PLYP-D3(BJ)": 14.07, "CCSD(T)": 13.97}, "agreement": "They agree on its sign, and span 0.28 eV (2% of ωB97M-V's).", "of_which_eV": {"zero-point": -0.07, "spin–orbit": 0.0}, "dissociation_energy_of_OsOCl3⁺_into_these_in_ωB97M-V_eV": 4.41}, {"dissociative ionisation": "e⁻ + OsOCl3 → OsCl3 + O⁺ + 2 e⁻", "eV": {"ωB97M-V": 18.71, "PBE0-D3(BJ)": 18.88, "r²SCAN-D4": 19.12, "B2GP-PLYP-D3(BJ)": 19.07, "CCSD(T)": 18.65}, "agreement": "They agree on its sign, and span 0.47 eV (3% of ωB97M-V's).", "of_which_eV": {"zero-point": -0.09, "spin–orbit": 0.01}, "dissociation_energy_of_OsOCl3⁺_into_these_in_ωB97M-V_eV": 9.27}, {"dissociative attachment": "e⁻ + OsOCl3 → OsCl3⁻ + O", "eV": {"ωB97M-V": 1.83, "PBE0-D3(BJ)": 2.19, "r²SCAN-D4": 2.75, "B2GP-PLYP-D3(BJ)": 2.53, "CCSD(T)": 2.1}, "agreement": "They agree on its sign, and span 0.92 eV (50% of ωB97M-V's).", "of_which_eV": {"zero-point": -0.12, "spin–orbit": 0.05}, "dissociation_energy_of_OsOCl3⁻_into_these_in_ωB97M-V_eV": 5.28}, {"dissociative attachment": "e⁻ + OsOCl3 → OsCl3 + O⁻", "eV": {"ωB97M-V": 3.45, "PBE0-D3(BJ)": 3.68, "r²SCAN-D4": 3.95, "B2GP-PLYP-D3(BJ)": 4.05, "CCSD(T)": 3.76}, "agreement": "They agree on its sign, and span 0.60 eV (17% of ωB97M-V's).", "of_which_eV": {"zero-point": -0.09, "spin–orbit": 0.01}, "dissociation_energy_of_OsOCl3⁻_into_these_in_ωB97M-V_eV": 6.9}, {"ion pair": "e⁻ + OsOCl3 → OsCl3⁺ + O⁻ + e⁻", "eV": {"ωB97M-V": 12.37, "PBE0-D3(BJ)": 12.42, "r²SCAN-D4": 12.51, "B2GP-PLYP-D3(BJ)": 12.7, "CCSD(T)": 12.58}, "agreement": "They agree on its sign, and span 0.33 eV (3% of ωB97M-V's).", "of_which_eV": {"zero-point": -0.07, "spin–orbit": 0.0}}]}, {"parts": [{"species": "OsOCl2", "name": "dichlorooxoosmium", "spins": {"OsOCl2": "singlet", "OsOCl2⁺": "doublet", "OsOCl2⁻": "doublet"}, "in_ωB97M-V_eV": {"adiabatic ionisation energy": 9.26, "adiabatic electron affinity": 2.43}}, {"species": "Cl", "name": "chlorine atom", "spins": {"Cl": "doublet", "Cl⁺": "triplet", "Cl⁻": "singlet"}, "in_ωB97M-V_eV": {"adiabatic ionisation energy": 12.99, "adiabatic electron affinity": 3.59}}], "thresholds": [{"bond dissociation energy at 0 K": "OsOCl3 → OsOCl2 + Cl", "eV": {"ωB97M-V": 2.48, "PBE0-D3(BJ)": 2.67, "r²SCAN-D4": 2.88, "B2GP-PLYP-D3(BJ)": 2.54, "CCSD(T)": 2.4}, "agreement": "They agree on its sign, and span 0.48 eV (19% of ωB97M-V's).", "of_which_eV": {"zero-point": -0.03, "spin–orbit": 0.04}}, {"dissociative ionisation": "e⁻ + OsOCl3 → OsOCl2⁺ + Cl + 2 e⁻", "eV": {"ωB97M-V": 11.74, "PBE0-D3(BJ)": 11.75, "r²SCAN-D4": 11.7, "B2GP-PLYP-D3(BJ)": 11.64, "CCSD(T)": 11.59}, "agreement": "They agree on its sign, and span 0.16 eV (1% of ωB97M-V's).", "of_which_eV": {"zero-point": -0.02, "spin–orbit": -0.03}, "dissociation_energy_of_OsOCl3⁺_into_these_in_ωB97M-V_eV": 2.31}, {"dissociative ionisation": "e⁻ + OsOCl3 → OsOCl2 + Cl⁺ + 2 e⁻", "eV": {"ωB97M-V": 15.46, "PBE0-D3(BJ)": 15.65, "r²SCAN-D4": 15.91, "B2GP-PLYP-D3(BJ)": 15.42, "CCSD(T)": 15.31}, "agreement": "They agree on its sign, and span 0.60 eV (4% of ωB97M-V's).", "of_which_eV": {"zero-point": -0.03, "spin–orbit": 0.07}, "dissociation_energy_of_OsOCl3⁺_into_these_in_ωB97M-V_eV": 6.03}, {"dissociative attachment": "e⁻ + OsOCl3 → OsOCl2⁻ + Cl", "eV": {"ωB97M-V": 0.05, "PBE0-D3(BJ)": 0.32, "r²SCAN-D4": 0.58, "B2GP-PLYP-D3(BJ)": 0.27, "CCSD(T)": 0.05}, "agreement": "They leave its sign open, as one is within 0.05 eV of zero, and span 0.53 eV.", "of_which_eV": {"zero-point": -0.05, "spin–orbit": 0.0}, "dissociation_energy_of_OsOCl3⁻_into_these_in_ωB97M-V_eV": 3.5}, {"dissociative attachment": "e⁻ + OsOCl3 → OsOCl2 + Cl⁻", "eV": {"ωB97M-V": -1.11, "PBE0-D3(BJ)": -0.85, "r²SCAN-D4": -0.69, "B2GP-PLYP-D3(BJ)": -0.97, "CCSD(T)": -1.12}, "agreement": "They agree on its sign, and span 0.43 eV (39% of ωB97M-V's).", "of_which_eV": {"zero-point": -0.03, "spin–orbit": 0.08}, "dissociation_energy_of_OsOCl3⁻_into_these_in_ωB97M-V_eV": 2.34}, {"ion pair": "e⁻ + OsOCl3 → OsOCl2⁺ + Cl⁻ + e⁻", "eV": {"ωB97M-V": 8.15, "PBE0-D3(BJ)": 8.23, "r²SCAN-D4": 8.13, "B2GP-PLYP-D3(BJ)": 8.13, "CCSD(T)": 8.07}, "agreement": "They agree on its sign, and span 0.16 eV (2% of ωB97M-V's).", "of_which_eV": {"zero-point": -0.02, "spin–orbit": 0.01}}]}], "notes": ["In ωB97M-V the lowest dissociative ionisation here is e⁻ + OsOCl3 → OsOCl2⁺ + Cl + 2 e⁻, at 11.74 eV. It's the lowest in the other methods too.", "In ωB97M-V the lowest dissociative attachment here is e⁻ + OsOCl3 → OsOCl2 + Cl⁻, at -1.11 eV. It's the lowest in the other methods too."]}, "structures": [{"species": "OsOCl3", "spin": "doublet", "⟨S²⟩_in_ωB97M-V": 0.76, "spins_relaxed": ["doublet", "quartet"], "starts_relaxed": {"by the learned potential": 22, "by DFT": 10}, "in_ωB97X-D3(BJ)": {"parts": [{"part": "Os", "count": 1, "Hirshfeld_charge_e": 0.53, "Hirshfeld_spin": 0.64}, {"part": "O", "count": 1, "distances_Å": {"Os–O": 1.654}, "Hirshfeld_charge_e": -0.19, "Hirshfeld_spin": 0.14}, {"part": "Cl", "count": 1, "distances_Å": {"Os–Cl": 2.235}, "Hirshfeld_charge_e": -0.13, "Hirshfeld_spin": 0.05}, {"part": "Cl", "count": 2, "distances_Å": {"Os–Cl": 2.22}, "Hirshfeld_charge_e": -0.11, "Hirshfeld_spin": 0.08}], "angles_degrees": {"Cl–Os–Cl": [95, 113], "Cl–Os–O": [111, 118, 119]}, "zero_point_energy_eV": 0.186, "harmonic_wavenumbers_cm⁻¹": "69 72 139 162 227 416 416 424 1069", "atoms_Å": "Os 0.000 0.000 0.000; O -1.561 -0.414 0.358; Cl 0.995 0.959 1.757; Cl 0.352 1.699 -1.384; Cl 1.500 -1.620 -0.224"}}, {"species": "OsOCl3⁺", "spin": "triplet", "⟨S²⟩_in_ωB97M-V": 2.01, "spins_relaxed": ["singlet", "triplet"], "electronic_energies_of_other_low_spins_over_this_one_eV": {"singlet": {"ωB97M-V": 0.22, "PBE0-D3(BJ)": 0.2, "r²SCAN-D4": 0.18, "B2GP-PLYP-D3(BJ)": 0.17, "note": "This is a mixture of spins (⟨S²⟩ is 0.99 in ωB97M-V), so the pure singlet's gap may differ much. It's probably about twice as large."}}, "starts_relaxed": {"by the learned potential": 44, "by DFT": 18}, "in_ωB97X-D3(BJ)": {"parts": [{"part": "Os", "count": 1, "Hirshfeld_charge_e": 0.72, "Hirshfeld_spin": 1.1}, {"part": "O", "count": 1, "distances_Å": {"Os–O": 1.647}, "Hirshfeld_charge_e": -0.08, "Hirshfeld_spin": 0.2}, {"part": "Cl", "count": 3, "distances_Å": {"Os–Cl": 2.161}, "Hirshfeld_charge_e": 0.12, "Hirshfeld_spin": 0.23}], "angles_degrees": {"Cl–Os–Cl": [105], "Cl–Os–O": [114]}, "zero_point_energy_eV": 0.206, "harmonic_wavenumbers_cm⁻¹": "101 102 140 237 238 471 473 473 1091", "atoms_Å": "Os 0.000 0.000 0.000; O -1.563 -0.457 0.242; Cl 0.920 0.919 1.726; Cl 0.251 1.441 -1.591; Cl 1.316 -1.633 -0.522"}}, {"species": "OsOCl3⁻", "spin": "singlet", "spins_relaxed": ["singlet", "triplet", "quintet"], "electronic_energies_of_other_low_spins_over_this_one_eV": {"triplet": {"ωB97M-V": 0.4, "PBE0-D3(BJ)": 0.29, "r²SCAN-D4": 0.1, "B2GP-PLYP-D3(BJ)": 0.4}}, "starts_relaxed": {"by the learned potential": 66, "by DFT": 21}, "in_ωB97X-D3(BJ)": {"parts": [{"part": "Os", "count": 1, "Hirshfeld_charge_e": 0.29}, {"part": "O", "count": 1, "distances_Å": {"Os–O": 1.671}, "Hirshfeld_charge_e": -0.32}, {"part": "Cl", "count": 3, "distances_Å": {"Os–Cl": 2.304}, "Hirshfeld_charge_e": -0.33}], "angles_degrees": {"Cl–Os–Cl": [98, 99], "Cl–Os–O": [119]}, "zero_point_energy_eV": 0.172, "harmonic_wavenumbers_cm⁻¹": "59 61 124 220 221 359 360 360 1006", "atoms_Å": "Os 0.000 0.000 0.000; O -1.587 -0.513 0.097; Cl 0.980 0.949 1.857; Cl 0.559 1.613 -1.548; Cl 1.642 -1.537 -0.503"}}], "notes_on_the_results": {"doubts": ["CCSD(T) is unsure, since its triples move it by 0.92 eV for e⁻ + OsOCl3 → OsCl3⁻ + O (and over 0.6 eV for 2 more thresholds)."]}, "run_times": ["search over shapes, conformers and spins, with the learned potential OrbMol-v2, 3 runs (4 to 5 atoms): 19 to 22 s each on 4 vCPUs (AMD EPYC, Intel Xeon).", "ωB97X-D3(BJ) relaxations of a neutral species, with its vibrations, and its single points in four functionals and with spin–orbit coupling, and its ions at that structure, its Hartree–Fock orbitals and its dipole in small fields, in PySCF (5 atoms): 1,205 s on 8 vCPUs (AMD EPYC).", "CCSD(T) in a quadruple-zeta basis, in PySCF, 18 runs (4 to 5 atoms): 152 to 2,571 s each on 16 vCPUs (AMD EPYC, Intel Xeon).", "search over the ions' shapes, conformers and spins, with the learned potential OrbMol-v2, 3 runs (4 to 5 atoms): 23 to 53 s each on 4 vCPUs (AMD EPYC).", "ωB97X-D3(BJ) relaxations of a cation, with its vibrations, and its single points in four functionals and with spin–orbit coupling, in PySCF (5 atoms): 1,540 s on 8 vCPUs (AMD EPYC).", "ωB97X-D3(BJ) relaxations of an anion, with its vibrations, and its single points in four functionals and with spin–orbit coupling, in PySCF (5 atoms): 1,384 s on 8 vCPUs (Intel Xeon).", "ωB97X-D3(BJ) relaxations of a neutral species, with its vibrations, and its single points in four functionals and with spin–orbit coupling, and its ions at that structure, its Hartree–Fock orbitals and its dipole in small fields, in PySCF, 4 runs (1 to 4 atoms): 20 to 1,995 s each on 4 vCPUs (AMD EPYC, Intel Xeon).", "ωB97X-D3(BJ) relaxations of a cation, with its vibrations, and its single points in four functionals and with spin–orbit coupling, in PySCF, 4 runs (1 to 4 atoms): 7 to 1,396 s each on 4 vCPUs (AMD EPYC).", "ωB97X-D3(BJ) relaxations of an anion, with its vibrations, and its single points in four functionals and with spin–orbit coupling, in PySCF, 4 runs (1 to 4 atoms): 10 to 2,551 s each on 4 vCPUs (AMD EPYC).", "CCSD(T) in a quadruple-zeta basis, in PySCF, 6 runs (1 atoms): 5 to 10 s each on 4 vCPUs (AMD EPYC)."]}